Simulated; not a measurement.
{"formula": "Mg2InGa5", "space_group": "Pbam", "property": "Bader charges", "method": {"name": "r²SCAN, with Bader's analysis of the density", "program": "our DFT code", "known_error": "In our tests on over 100 crystals, our DFT code's and VASP's mean charges of an element differed by 0.01 e in the median, and by about 0.3 e at most, in perchlorates, where our DFT code's match a calculation with all the electrons."}, "notes": ["A Bader charge is not an oxidation state: in a salt it's usually smaller, and in an alloy it also counts how the atoms share the space.", "Our own script averages the atoms' charges, and gives any maximum of the density on a bond between two like atoms of a non-metal or metalloid to those atoms.", "Electrons between the atoms, as in an electride, count as an atom's unless the density has a maximum there."], "structure": {"cell": {"a": 6.011, "b": 11.816, "c": 4.267}, "sites": [["Mg", "4g", 0.2359, 0.3702, 0], ["In", "2b", 0, 0, 0.5], ["Ga", "2d", 0, 0.5, 0.5], ["Ga", "4g", 0.2504, 0.6273, 0], ["Ga", "4h", 0.015, 0.7453, 0.5]], "relaxed_in": "r²SCAN", "starting_structure": "a calculated one from the Alexandria database"}, "values": {"mean_charges_e": {"Mg": 1.56, "In": -0.37, "Ga": -0.55}, "mean_basin_volumes_Å3": {"Mg": 6.6, "In": 25.3, "Ga": 22.6}}, "ground_state": {"method": "r²SCAN", "program": "our DFT code", "energy_above_hull_meV_per_atom": 92, "magnetic_order": "none"}, "run_times": {"this_property": ["Our DFT code, r²SCAN single point with Bader charges (16 atoms, 288 k-points): 20 s on 16 vCPUs (AMD EPYC)."]}}